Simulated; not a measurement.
{"series": "An insertion into one of a surface atom's bonds (the etchant: CF₂; the atom's end groups: F₂; the atom's bonds to the solid: 2; the earlier steps: 1 × HF; the kind of bond: one to the solid)", "what_changes": "the surface and its site", "about": "These values are gathered from the members' own records, and the series may have further members that aren't given here. A pair of members is compared in the methods that have both. The methods disagree on it if two put it in opposite orders, each by more than any stated margin, and it's otherwise too close to tell if one is within that margin. Signs are counted likewise. A percentage is null where the mean size is within the margin. Agreement between methods doesn't show that they're right.", "quantities": [{"quantity": "the barrier from the lowest earlier minimum on the surface to the saddle, in eV", "methods_and_checks": ["Plane-wave PAW DFT on slabs in VASP 6.6.1, with no zero-point terms. A learned potential proposed the structures, r²SCAN+rVV10 converged them, and any other method is a single point on those. Where 17 saddles from the same search were set against experiments, mostly for small molecules on silicon and metals, r²SCAN+rVV10's energy from the gas was off by 0.38 eV on average (70% of their mean size), and too low in 16. Against seven measured activation energies of eliminations from silanes, halodisilanes and germanes in the gas, r²SCAN+rVV10 with zero-point terms was off by 0.18 eV on average (8%), and missed our mark on the changes between like reactions (0.28 eV off, or about 100% of their mean size). On those molecules ωB97M-V (7%) and CCSD(T) (5%) met our marks. These checks, and any counts of repeated searches, are from calculations in our DFT code, another code. The quickest 26 of 28 steps that were searched afresh in both codes had the same sort of outcome, though in one a search found only a part of the path. Their r²SCAN+rVV10 barriers and other energies differed by a mean 0.018 eV (under 2%), and by at most 0.05 eV but for two reaction energies (0.13 and 0.28 eV), whose searches probably found different products. The other 2 weren't compared. RPBE has no dispersion term, so can put a state that dispersion binds, as it does a large adsorbed molecule, far too high. The methods' agreement is therefore also counted without it. A value “on a cluster” is a hybrid's on the slab, corrected to the named method on a cluster that is cut from it, and so isn't independent of that hybrid's."], "members": [{"member": "amorphous SiO₂ with 4.1 F per nm²; site 1; (*O)₂SiF₂; bond to *O (a back bond)", "note": "Its own record lists a doubt.", "r²SCAN+rVV10": 0.51, "CCSD(T) on a cluster": 0.93, "HSE06-D3(BJ)": 0.61, "rev-vdW-DF2": 0.48, "RPBE": 0.73, "ωB97M-V on a cluster": 0.82}, {"member": "amorphous SiO₂ with 4.1 OH per nm²; site 1; (*O)₂SiF₂; bond to *O (a back bond)", "note": "Its own record lists a doubt.", "r²SCAN+rVV10": 0.59, "CCSD(T) on a cluster": 0.97, "HSE06-D3(BJ)": 0.65, "rev-vdW-DF2": 0.55, "RPBE": 0.79, "ωB97M-V on a cluster": 0.86}, {"member": "α-cristobalite SiO₂(101) with 4.9 F per nm²; site 1; (*O)₂SiF₂; bond to *O (a back bond)", "r²SCAN+rVV10": 0.49, "CCSD(T) on a cluster": 0.85, "HSE06-D3(BJ)": 0.54, "rev-vdW-DF2": 0.45, "RPBE": 0.71, "ωB97M-V on a cluster": 0.75}], "agreement": {"margin": 0.03, "all methods but CCSD(T) on a cluster and RPBE and ωB97M-V on a cluster": {"on_each_member's_sign": {"agree": 3, "disagree": 0}, "on_each_pair's_order": {"agree": 2, "disagree": 0, "too_close_to_tell": 1}}, "all methods": {"on_each_member's_sign": {"agree": 3, "disagree": 0}, "on_each_pair's_order": {"agree": 2, "disagree": 0, "too_close_to_tell": 1}}, "HSE06-D3(BJ) against r²SCAN+rVV10": {"on_each_member's_sign": {"agree": 3, "disagree": 0}, "on_each_pair's_order": {"agree": 2, "disagree": 0, "too_close_to_tell": 1}, "mean_difference": 0.07, "mean_absolute_difference_as_percent_of_the_mean_size": 13.2, "mean_absolute_difference_in_changes_between_members_as_percent_of_their_mean_size": 50.0}, "rev-vdW-DF2 against r²SCAN+rVV10": {"on_each_member's_sign": {"agree": 3, "disagree": 0}, "on_each_pair's_order": {"agree": 2, "disagree": 0, "too_close_to_tell": 1}, "mean_difference": -0.0367, "mean_absolute_difference_as_percent_of_the_mean_size": 6.9, "mean_absolute_difference_in_changes_between_members_as_percent_of_their_mean_size": 10.0}, "CCSD(T) on a cluster against r²SCAN+rVV10": {"on_each_member's_sign": {"agree": 3, "disagree": 0}, "on_each_pair's_order": {"agree": 2, "disagree": 0, "too_close_to_tell": 1}, "mean_difference": 0.387, "mean_absolute_difference_as_percent_of_the_mean_size": 73.0, "mean_absolute_difference_in_changes_between_members_as_percent_of_their_mean_size": 60.0}, "RPBE against r²SCAN+rVV10": {"on_each_member's_sign": {"agree": 3, "disagree": 0}, "on_each_pair's_order": {"agree": 2, "disagree": 0, "too_close_to_tell": 1}, "mean_difference": 0.213, "mean_absolute_difference_as_percent_of_the_mean_size": 40.3, "mean_absolute_difference_in_changes_between_members_as_percent_of_their_mean_size": 20.0}, "ωB97M-V on a cluster against r²SCAN+rVV10": {"on_each_member's_sign": {"agree": 3, "disagree": 0}, "on_each_pair's_order": {"agree": 2, "disagree": 0, "too_close_to_tell": 1}, "mean_difference": 0.28, "mean_absolute_difference_as_percent_of_the_mean_size": 52.8, "mean_absolute_difference_in_changes_between_members_as_percent_of_their_mean_size": 50.0}}}, {"quantity": "the largest rise on the whole way from the reactants to the products, any desorption included, in eV", "methods_and_checks": ["Plane-wave PAW DFT on slabs in VASP 6.6.1, with no zero-point terms. A learned potential proposed the structures, r²SCAN+rVV10 converged them, and any other method is a single point on those. Where 17 saddles from the same search were set against experiments, mostly for small molecules on silicon and metals, r²SCAN+rVV10's energy from the gas was off by 0.38 eV on average (70% of their mean size), and too low in 16. Against seven measured activation energies of eliminations from silanes, halodisilanes and germanes in the gas, r²SCAN+rVV10 with zero-point terms was off by 0.18 eV on average (8%), and missed our mark on the changes between like reactions (0.28 eV off, or about 100% of their mean size). On those molecules ωB97M-V (7%) and CCSD(T) (5%) met our marks. These checks, and any counts of repeated searches, are from calculations in our DFT code, another code. The quickest 26 of 28 steps that were searched afresh in both codes had the same sort of outcome, though in one a search found only a part of the path. Their r²SCAN+rVV10 barriers and other energies differed by a mean 0.018 eV (under 2%), and by at most 0.05 eV but for two reaction energies (0.13 and 0.28 eV), whose searches probably found different products. The other 2 weren't compared. RPBE has no dispersion term, so can put a state that dispersion binds, as it does a large adsorbed molecule, far too high. The methods' agreement is therefore also counted without it. A value “on a cluster” is a hybrid's on the slab, corrected to the named method on a cluster that is cut from it, and so isn't independent of that hybrid's."], "members": [{"member": "amorphous SiO₂ with 4.1 F per nm²; site 1; (*O)₂SiF₂; bond to *O (a back bond)", "note": "Its own record lists a doubt.", "r²SCAN+rVV10": 0.51, "CCSD(T) on a cluster": 0.93, "HSE06-D3(BJ)": 0.61, "rev-vdW-DF2": 0.48, "RPBE": 0.89, "ωB97M-V on a cluster": 0.82}, {"member": "amorphous SiO₂ with 4.1 OH per nm²; site 1; (*O)₂SiF₂; bond to *O (a back bond)", "note": "Its own record lists a doubt.", "r²SCAN+rVV10": 0.59, "CCSD(T) on a cluster": 0.97, "HSE06-D3(BJ)": 0.65, "rev-vdW-DF2": 0.55, "RPBE": 0.79, "ωB97M-V on a cluster": 0.86}, {"member": "α-cristobalite SiO₂(101) with 4.9 F per nm²; site 1; (*O)₂SiF₂; bond to *O (a back bond)", "r²SCAN+rVV10": 0.49, "CCSD(T) on a cluster": 0.85, "HSE06-D3(BJ)": 0.54, "rev-vdW-DF2": 0.45, "RPBE": 0.79, "ωB97M-V on a cluster": 0.75}], "agreement": {"margin": 0.03, "all methods but CCSD(T) on a cluster and RPBE and ωB97M-V on a cluster": {"on_each_member's_sign": {"agree": 3, "disagree": 0}, "on_each_pair's_order": {"agree": 2, "disagree": 0, "too_close_to_tell": 1}}, "all methods": {"on_each_member's_sign": {"agree": 3, "disagree": 0}, "on_each_pair's_order": {"agree": 0, "disagree": 1, "too_close_to_tell": 2}}, "HSE06-D3(BJ) against r²SCAN+rVV10": {"on_each_member's_sign": {"agree": 3, "disagree": 0}, "on_each_pair's_order": {"agree": 2, "disagree": 0, "too_close_to_tell": 1}, "mean_difference": 0.07, "mean_absolute_difference_as_percent_of_the_mean_size": 13.2, "mean_absolute_difference_in_changes_between_members_as_percent_of_their_mean_size": 50.0}, "rev-vdW-DF2 against r²SCAN+rVV10": {"on_each_member's_sign": {"agree": 3, "disagree": 0}, "on_each_pair's_order": {"agree": 2, "disagree": 0, "too_close_to_tell": 1}, "mean_difference": -0.0367, "mean_absolute_difference_as_percent_of_the_mean_size": 6.9, "mean_absolute_difference_in_changes_between_members_as_percent_of_their_mean_size": 10.0}, "CCSD(T) on a cluster against r²SCAN+rVV10": {"on_each_member's_sign": {"agree": 3, "disagree": 0}, "on_each_pair's_order": {"agree": 2, "disagree": 0, "too_close_to_tell": 1}, "mean_difference": 0.387, "mean_absolute_difference_as_percent_of_the_mean_size": 73.0, "mean_absolute_difference_in_changes_between_members_as_percent_of_their_mean_size": 60.0}, "RPBE against r²SCAN+rVV10": {"on_each_member's_sign": {"agree": 3, "disagree": 0}, "on_each_pair's_order": {"agree": 0, "disagree": 1, "too_close_to_tell": 2}, "mean_difference": 0.293, "mean_absolute_difference_as_percent_of_the_mean_size": 55.3, "mean_absolute_difference_in_changes_between_members_as_percent_of_their_mean_size": 180.0}, "ωB97M-V on a cluster against r²SCAN+rVV10": {"on_each_member's_sign": {"agree": 3, "disagree": 0}, "on_each_pair's_order": {"agree": 2, "disagree": 0, "too_close_to_tell": 1}, "mean_difference": 0.28, "mean_absolute_difference_as_percent_of_the_mean_size": 52.8, "mean_absolute_difference_in_changes_between_members_as_percent_of_their_mean_size": 50.0}}}, {"quantity": "the saddle's energy from the gas, in eV", "methods_and_checks": ["Plane-wave PAW DFT on slabs in VASP 6.6.1, with no zero-point terms. A learned potential proposed the structures, r²SCAN+rVV10 converged them, and any other method is a single point on those. Where 17 saddles from the same search were set against experiments, mostly for small molecules on silicon and metals, r²SCAN+rVV10's energy from the gas was off by 0.38 eV on average (70% of their mean size), and too low in 16. Against seven measured activation energies of eliminations from silanes, halodisilanes and germanes in the gas, r²SCAN+rVV10 with zero-point terms was off by 0.18 eV on average (8%), and missed our mark on the changes between like reactions (0.28 eV off, or about 100% of their mean size). On those molecules ωB97M-V (7%) and CCSD(T) (5%) met our marks. These checks, and any counts of repeated searches, are from calculations in our DFT code, another code. The quickest 26 of 28 steps that were searched afresh in both codes had the same sort of outcome, though in one a search found only a part of the path. Their r²SCAN+rVV10 barriers and other energies differed by a mean 0.018 eV (under 2%), and by at most 0.05 eV but for two reaction energies (0.13 and 0.28 eV), whose searches probably found different products. The other 2 weren't compared. RPBE has no dispersion term, so can put a state that dispersion binds, as it does a large adsorbed molecule, far too high. The methods' agreement is therefore also counted without it. A value “on a cluster” is a hybrid's on the slab, corrected to the named method on a cluster that is cut from it, and so isn't independent of that hybrid's."], "members": [{"member": "amorphous SiO₂ with 4.1 F per nm²; site 1; (*O)₂SiF₂; bond to *O (a back bond)", "note": "Its own record lists a doubt.", "r²SCAN+rVV10": 0.23, "CCSD(T) on a cluster": 0.71, "HSE06-D3(BJ)": 0.38, "rev-vdW-DF2": 0.27, "RPBE": 0.89, "ωB97M-V on a cluster": 0.59}, {"member": "amorphous SiO₂ with 4.1 OH per nm²; site 1; (*O)₂SiF₂; bond to *O (a back bond)", "note": "Its own record lists a doubt.", "r²SCAN+rVV10": 0.21, "CCSD(T) on a cluster": 0.62, "HSE06-D3(BJ)": 0.29, "rev-vdW-DF2": 0.22, "RPBE": 0.71, "ωB97M-V on a cluster": 0.51}, {"member": "α-cristobalite SiO₂(101) with 4.9 F per nm²; site 1; (*O)₂SiF₂; bond to *O (a back bond)", "r²SCAN+rVV10": 0.25, "CCSD(T) on a cluster": 0.67, "HSE06-D3(BJ)": 0.35, "rev-vdW-DF2": 0.26, "RPBE": 0.79, "ωB97M-V on a cluster": 0.56}], "agreement": {"margin": 0.03, "all methods but CCSD(T) on a cluster and RPBE and ωB97M-V on a cluster": {"on_each_member's_sign": {"agree": 3, "disagree": 0}, "on_each_pair's_order": {"agree": 1, "disagree": 0, "too_close_to_tell": 2}}, "all methods": {"on_each_member's_sign": {"agree": 3, "disagree": 0}, "on_each_pair's_order": {"agree": 1, "disagree": 0, "too_close_to_tell": 2}}, "HSE06-D3(BJ) against r²SCAN+rVV10": {"on_each_member's_sign": {"agree": 3, "disagree": 0}, "on_each_pair's_order": {"agree": 1, "disagree": 0, "too_close_to_tell": 2}, "mean_difference": 0.11, "mean_absolute_difference_as_percent_of_the_mean_size": 47.8, "mean_absolute_difference_in_changes_between_members_as_percent_of_their_mean_size": null}, "rev-vdW-DF2 against r²SCAN+rVV10": {"on_each_member's_sign": {"agree": 3, "disagree": 0}, "on_each_pair's_order": {"agree": 1, "disagree": 0, "too_close_to_tell": 2}, "mean_difference": 0.02, "mean_absolute_difference_as_percent_of_the_mean_size": 8.7, "mean_absolute_difference_in_changes_between_members_as_percent_of_their_mean_size": null}, "CCSD(T) on a cluster against r²SCAN+rVV10": {"on_each_member's_sign": {"agree": 3, "disagree": 0}, "on_each_pair's_order": {"agree": 1, "disagree": 0, "too_close_to_tell": 2}, "mean_difference": 0.437, "mean_absolute_difference_as_percent_of_the_mean_size": 189.9, "mean_absolute_difference_in_changes_between_members_as_percent_of_their_mean_size": null}, "RPBE against r²SCAN+rVV10": {"on_each_member's_sign": {"agree": 3, "disagree": 0}, "on_each_pair's_order": {"agree": 1, "disagree": 0, "too_close_to_tell": 2}, "mean_difference": 0.567, "mean_absolute_difference_as_percent_of_the_mean_size": 246.4, "mean_absolute_difference_in_changes_between_members_as_percent_of_their_mean_size": null}, "ωB97M-V on a cluster against r²SCAN+rVV10": {"on_each_member's_sign": {"agree": 3, "disagree": 0}, "on_each_pair's_order": {"agree": 1, "disagree": 0, "too_close_to_tell": 2}, "mean_difference": 0.323, "mean_absolute_difference_as_percent_of_the_mean_size": 140.6, "mean_absolute_difference_in_changes_between_members_as_percent_of_their_mean_size": null}}}, {"quantity": "the adsorption energy, in eV", "methods_and_checks": ["Plane-wave PAW DFT on slabs in VASP 6.6.1, with no zero-point terms. A learned potential proposed the structures, r²SCAN+rVV10 converged them, and any other method is a single point on those. Where 17 saddles from the same search were set against experiments, mostly for small molecules on silicon and metals, r²SCAN+rVV10's energy from the gas was off by 0.38 eV on average (70% of their mean size), and too low in 16. Against seven measured activation energies of eliminations from silanes, halodisilanes and germanes in the gas, r²SCAN+rVV10 with zero-point terms was off by 0.18 eV on average (8%), and missed our mark on the changes between like reactions (0.28 eV off, or about 100% of their mean size). On those molecules ωB97M-V (7%) and CCSD(T) (5%) met our marks. These checks, and any counts of repeated searches, are from calculations in our DFT code, another code. The quickest 26 of 28 steps that were searched afresh in both codes had the same sort of outcome, though in one a search found only a part of the path. Their r²SCAN+rVV10 barriers and other energies differed by a mean 0.018 eV (under 2%), and by at most 0.05 eV but for two reaction energies (0.13 and 0.28 eV), whose searches probably found different products. The other 2 weren't compared. RPBE has no dispersion term, so can put a state that dispersion binds, as it does a large adsorbed molecule, far too high. The methods' agreement is therefore also counted without it. A value “on a cluster” is a hybrid's on the slab, corrected to the named method on a cluster that is cut from it, and so isn't independent of that hybrid's."], "members": [{"member": "amorphous SiO₂ with 4.1 F per nm²; site 1; (*O)₂SiF₂; bond to *O (a back bond)", "note": "Its own record lists a doubt.", "r²SCAN+rVV10": -0.28, "CCSD(T) on a cluster": -0.22, "HSE06-D3(BJ)": -0.23, "rev-vdW-DF2": -0.21, "RPBE": 0.15, "ωB97M-V on a cluster": -0.23}, {"member": "amorphous SiO₂ with 4.1 OH per nm²; site 1; (*O)₂SiF₂; bond to *O (a back bond)", "note": "Its own record lists a doubt.", "r²SCAN+rVV10": -0.39, "CCSD(T) on a cluster": -0.34, "HSE06-D3(BJ)": -0.35, "rev-vdW-DF2": -0.34, "RPBE": -0.08, "ωB97M-V on a cluster": -0.35}, {"member": "α-cristobalite SiO₂(101) with 4.9 F per nm²; site 1; (*O)₂SiF₂; bond to *O (a back bond)", "r²SCAN+rVV10": -0.24, "CCSD(T) on a cluster": -0.18, "HSE06-D3(BJ)": -0.19, "rev-vdW-DF2": -0.19, "RPBE": 0.09, "ωB97M-V on a cluster": -0.19}], "agreement": {"margin": 0.03, "all methods but CCSD(T) on a cluster and RPBE and ωB97M-V on a cluster": {"on_each_member's_sign": {"agree": 3, "disagree": 0}, "on_each_pair's_order": {"agree": 2, "disagree": 0, "too_close_to_tell": 1}}, "all methods": {"on_each_member's_sign": {"agree": 1, "disagree": 2}, "on_each_pair's_order": {"agree": 2, "disagree": 1}}, "HSE06-D3(BJ) against r²SCAN+rVV10": {"on_each_member's_sign": {"agree": 3, "disagree": 0}, "on_each_pair's_order": {"agree": 3, "disagree": 0}, "mean_difference": 0.0467, "mean_absolute_difference_as_percent_of_the_mean_size": 15.4, "mean_absolute_difference_in_changes_between_members_as_percent_of_their_mean_size": 6.7}, "rev-vdW-DF2 against r²SCAN+rVV10": {"on_each_member's_sign": {"agree": 3, "disagree": 0}, "on_each_pair's_order": {"agree": 2, "disagree": 0, "too_close_to_tell": 1}, "mean_difference": 0.0567, "mean_absolute_difference_as_percent_of_the_mean_size": 18.7, "mean_absolute_difference_in_changes_between_members_as_percent_of_their_mean_size": 13.3}, "CCSD(T) on a cluster against r²SCAN+rVV10": {"on_each_member's_sign": {"agree": 3, "disagree": 0}, "on_each_pair's_order": {"agree": 3, "disagree": 0}, "mean_difference": 0.0567, "mean_absolute_difference_as_percent_of_the_mean_size": 18.7, "mean_absolute_difference_in_changes_between_members_as_percent_of_their_mean_size": 6.7}, "RPBE against r²SCAN+rVV10": {"on_each_member's_sign": {"agree": 1, "disagree": 2}, "on_each_pair's_order": {"agree": 2, "disagree": 1}, "mean_difference": 0.357, "mean_absolute_difference_as_percent_of_the_mean_size": 117.6, "mean_absolute_difference_in_changes_between_members_as_percent_of_their_mean_size": 80.0}, "ωB97M-V on a cluster against r²SCAN+rVV10": {"on_each_member's_sign": {"agree": 3, "disagree": 0}, "on_each_pair's_order": {"agree": 3, "disagree": 0}, "mean_difference": 0.0467, "mean_absolute_difference_as_percent_of_the_mean_size": 15.4, "mean_absolute_difference_in_changes_between_members_as_percent_of_their_mean_size": 6.7}}}, {"quantity": "the reaction energy, in eV", "methods_and_checks": ["Plane-wave PAW DFT on slabs in VASP 6.6.1, with no zero-point terms. A learned potential proposed the structures, r²SCAN+rVV10 converged them, and any other method is a single point on those. Where 17 saddles from the same search were set against experiments, mostly for small molecules on silicon and metals, r²SCAN+rVV10's energy from the gas was off by 0.38 eV on average (70% of their mean size), and too low in 16. Against seven measured activation energies of eliminations from silanes, halodisilanes and germanes in the gas, r²SCAN+rVV10 with zero-point terms was off by 0.18 eV on average (8%), and missed our mark on the changes between like reactions (0.28 eV off, or about 100% of their mean size). On those molecules ωB97M-V (7%) and CCSD(T) (5%) met our marks. These checks, and any counts of repeated searches, are from calculations in our DFT code, another code. The quickest 26 of 28 steps that were searched afresh in both codes had the same sort of outcome, though in one a search found only a part of the path. Their r²SCAN+rVV10 barriers and other energies differed by a mean 0.018 eV (under 2%), and by at most 0.05 eV but for two reaction energies (0.13 and 0.28 eV), whose searches probably found different products. The other 2 weren't compared. RPBE has no dispersion term, so can put a state that dispersion binds, as it does a large adsorbed molecule, far too high. The methods' agreement is therefore also counted without it. A value “on a cluster” is a hybrid's on the slab, corrected to the named method on a cluster that is cut from it, and so isn't independent of that hybrid's."], "members": [{"member": "amorphous SiO₂ with 4.1 F per nm²; site 1; (*O)₂SiF₂; bond to *O (a back bond)", "note": "Its own record lists a doubt. It's to the lowest product found, which is at another bond or site than the path. The path's own is -0.89 eV in r²SCAN+rVV10. In the lowest product F100 lies 2.5 Å under Si74, where it may not get directly from the gas.", "r²SCAN+rVV10": -1.12, "HSE06-D3(BJ)": -1.03, "rev-vdW-DF2": -1.07, "RPBE": -0.4}, {"member": "amorphous SiO₂ with 4.1 OH per nm²; site 1; (*O)₂SiF₂; bond to *O (a back bond)", "note": "Its own record lists a doubt. It's to the lowest product found, which is at another bond or site than the path. The path's own is -0.99 eV in r²SCAN+rVV10. r²SCAN+rVV10 chose that product, and in RPBE the record's other one is lower.", "r²SCAN+rVV10": -1.08, "HSE06-D3(BJ)": -1.03, "rev-vdW-DF2": -1.02}, {"member": "α-cristobalite SiO₂(101) with 4.9 F per nm²; site 1; (*O)₂SiF₂; bond to *O (a back bond)", "note": "It's to the lowest product found. The path's own is -0.86 eV in r²SCAN+rVV10.", "r²SCAN+rVV10": -0.92, "HSE06-D3(BJ)": -0.87, "rev-vdW-DF2": -0.86, "RPBE": -0.25}]}]}